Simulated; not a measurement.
{"formula": "VN", "space_group": "Fm-3m", "property": "the elastic constants, and the bulk, shear and Young's moduli", "method": {"name": "small strains, starting from the crystal as relaxed in r²SCAN+D3", "program": "our DFT code", "run_in": "r²SCAN+D3", "as_run": ["Our DFT code strained the relaxed crystal, in r²SCAN+D3."], "in_general": "The cell is strained slightly along each independent direction, its atoms are relaxed, and the elastic constants are read from the stresses, in the ground state's own method and magnetic order. The moduli are Hill's means for a dense polycrystal at 0 K. They say how a perfect crystal gives at first, and nothing of when it yields or breaks. Our DFT code, VASP or ABINIT gives the forces and stresses, and our own scripts fit the constants to them. Outside our DFT code they also relax the atoms, and they correct VASP's stress for its cutoff."}, "notes": ["Our DFT code strained the relaxed crystal, in r²SCAN+D3."], "caution": "Some of these results are doubtful; see the notes after them.", "values": {"bulk_modulus_in_GPa": null, "shear_modulus_in_GPa": null, "Young's_modulus_in_GPa": null}, "structure": {"cell": {"a": 4.128}, "sites": [["V", "4a", 0, 0, 0], ["N", "4b", 0.5, 0.5, 0.5]], "relaxed_in": "r²SCAN+D3", "starting_structure": "a measured one from the Crystallography Open Database"}, "notes_on_the_results": {"notes": ["Stiffness: no reliable result. A strained cell lies 0.6 meV per atom lower than it would if its stress were linear in the strain, so the stresses give no reliable elastic constants. That can happen where a strain lets an open shell's orbitals or spins settle into another state, or where the crystal is near an instability.", "A linear fit to the stresses all the same gives, in GPa, C₁₁ = 493, C₁₂ = 184, C₄₄ = 146 (atoms relaxed under strains of about 2%, averaged over magnetic domains). Hill's mean of those gives a bulk modulus of 287 GPa and a shear modulus of 149 GPa. These numbers may be far off, and don't count as results."]}, "run_times": {"this_calculation": ["Our DFT code, r²SCAN+D3 relaxation in a fixed cell for the elastic constants, 5 runs (4 atoms, 11,250 k-points, spin-polarised, 1 step): 30 s to 2.1 min each on 16 vCPUs (Intel Xeon), summing to 6.5 min."]}}